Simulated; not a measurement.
{"formula": "Co3PdSe8", "space_group": "C2/m", "property": "one free layer's structure and bands, and the energy to peel it off the crystal", "method": {"name": "r²SCAN+rVV10", "program": "dft", "known_error": "Layers with moments or a Hubbard U are all but untested against measurement, and in our tests of r²SCAN+rVV10 on others its exfoliation energies lay within the wide scatter of measurements for three crystals and 35% under the one measurement for a fourth, and of gapless layers only graphene has been compared, whose work function it put 0.3 eV too low."}, "notes": ["Energies are for each Å² that the layer has in the crystal.", "The layer's values leave out spin–orbit coupling.", "r²SCAN can give a metal moments that the real one lacks, so the layer's may be false, and so may the bands that it has with them.", "The shortest contact between the crystal's layers is Se–Se.", "The layer was relaxed with about 14 Å of vacuum between its images, keeping its symmetry, and wasn't tested for distortions or unstable vibrations. Its cell is converged to about 0.3% by its stress, with any steps made between relaxations in fixed cells.", "The space group and the ground state are the bulk crystal's, as are the sizes of the errors in the later notes, though their warnings about the method hold for the layer too."], "caution": "Some of these results are doubtful; see the notes after them.", "structure": {"free_layer": {"layer_group_in_its_standard_setting": "p-3m1", "cell": {"a": 6.774, "b": 6.774, "gamma": 120.0}, "columns": ["element", "x", "y", "height_Å"], "atoms": [["Co", 0.0, 0.5, 0.0], ["Co", 0.5, 0.0, 0.0], ["Co", 0.5, 0.5, 0.0], ["Pd", 0.0, 0.0, 0.0], ["Se", 0.3515, 0.1758, -1.391], ["Se", 0.8242, 0.1758, -1.391], ["Se", 0.8242, 0.6485, -1.391], ["Se", 0.3333, 0.6667, -1.349], ["Se", 0.6667, 0.3333, 1.349], ["Se", 0.1758, 0.3515, 1.391], ["Se", 0.1758, 0.8242, 1.391], ["Se", 0.6485, 0.8242, 1.391]], "relaxed_in": "r²SCAN+rVV10"}, "bulk_crystal": {"cell": {"a": 10.052, "b": 7.091, "c": 7.899, "beta": 128.91}, "sites": [["Co", "2a", 0, 0, 0], ["Co", "4f", 0.25, 0.25, 0.5], ["Pd", "2b", 0, 0.5, 0], ["Se", "4i", 0.0474, 0, 0.3364], ["Se", "4i", 0.4486, 0, 0.6473], ["Se", "8j", 0.2109, 0.2381, 0.1727]], "relaxed_in": "r²SCAN+rVV10", "starting_structure": "a calculated one from the Alexandria database"}}, "values": {"exfoliation_energy_meV_per_Å2": 37.7, "exfoliation_energy_meV_per_atom": 137, "exfoliation_energy_without_relaxing_the_layer_meV_per_Å2": 48.8, "exfoliation_energy_from_a_better_stacking_meV_per_Å2": 38.3, "layer_band_gap_eV": 0.0, "layer_states_at_fermi_level_per_eV_per_atom": 0.63, "layer_work_function_eV": 5.75, "layer_magnetic_order": "ferromagnetic", "layer_net_moment_μB_per_formula_unit": 0.29, "layer_thickness_between_outermost_nuclei_Å": 2.78, "layer_strain_when_freed_percent": {"least": -4.6, "greatest": -4.5}, "layer_spacing_in_the_crystal_Å": 5.03, "shortest_contact_between_layers_Å": 3.08}, "ground_state": {"method": "r²SCAN+rVV10", "program": "dft", "energy_above_hull_meV_per_atom": 42, "magnetic_order": "none"}, "notes_on_the_results": {"notes": ["By an estimate from runs of rigid layers, the crystal would gain 0.6 meV/Å² by sliding its layers to another stacking.", "Unlike the crystal, the free layer has moments, from a start with parallel spins, which alone was tried."]}, "run_times": {"this_property": ["r²SCAN+rVV10 single point, 12 runs (12 atoms): from 11 s (64 k-points, spin-polarised, cell with vacuum) to 59 s (832 k-points) on 16 vCPUs (AMD EPYC), summing to 7.9 min.", "r²SCAN+rVV10 relaxation in a fixed cell, 7 runs (12 atoms, 64 k-points, spin-polarised, cell with vacuum): from 18 s to 59 s (both of those: 5 steps) on 16 vCPUs (AMD EPYC), summing to 3.5 min.", "r²SCAN+rVV10 single point with band energies (12 atoms, 64 k-points, bands at 57 k-points, spin-polarised, cell with vacuum): 33 s on 16 vCPUs (AMD EPYC).", "Together these used 3.2 vCPU-hours."]}}